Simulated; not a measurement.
{"subject": "Segregation of Ru in place of Si to the coincidence interface of Si-terminated CoSi2(111) with β-Si3N4(0001)", "series": ["Guests in place of Si at the coincidence interface of Si-terminated CoSi2(111) with β-Si3N4(0001), in which the guest changes", "Ru in place of Si at the interfaces of CoSi2 (fluorite), in which the other material or the faces that meet changes"], "method": "Plane-wave PAW r²SCAN, at a cutoff of 510 eV, with no spin–orbit coupling, zero-point energy or entropy. The periodic cell has 116 sites and one guest for every 0.49 nm² of the interface, 7.5 Å from its images. Its size is fixed, and its second interface, whose atoms are held, is 15.3 Å away across the CoSi2. The learned potential PET-MAD proposed forms at the interface from 36 starts. r²SCAN relaxed 5 of those forms, mostly the likeliest to be lowest. The perfect crystal, in a cell of 96 sites, was searched likewise. Throughout, the perfect crystal included, the guest replaces one Si atom. It may prefer another sort of site, which isn't compared here. A guest beside a vacancy wasn't tried, and a large one may lie lower there. Nor was it tried on the sites of the Si3N4 or inside that, where it may lie lower. Relaxations ran to 0.015 eV/Å, looser than the program's default, on 6 k-points with a Gaussian smearing of 0.25 eV. Each energy is a single point on 42 k-points, at a smearing of 0.15 eV, with a search for lower electronic states, extrapolated to no smearing. In those the program solves a few k-points and interpolates to the rest, which isn't its default, and the search's trials take a coarser mesh. The other cells' meshes are about as dense. The other methods are such single points on r²SCAN's lowest structures, scaled to their own volume of CoSi2: PBEsol (480 eV, lengths × 0.9993) and RPBE (480 eV, lengths × 1.0144). Neighbours are an element's atoms up to 1.25 times as far as its nearest. A segregation energy is a form's energy less that of the guest's lowest form in the perfect crystal, so a negative one means that the interface binds it. Whether the guest would dissolve or precipitate isn't tested.", "known_errors": "In our tests on 6 cases at interfaces, twice the area moved the lowest segregation energy by 0.04 eV on average (8% of the mean size, and at most 0.11 eV), and the change in the work of separation by 0.07 eV on average (8% of the mean size, and at most 0.18 eV). Harder searches on other potentials found a form over 0.05 eV lower, in the bulk or at the interface, in none of 20 random cases, and on the faces in 4 of 20. None of those tests had a compound wire or SiO2. ", "lab_check": "Too few measurements could be compared to pass or fail our segregation energies at interfaces. Against the only one, a loosely measured enthalpy at Al's interface with Al₂O₃, r²SCAN bound the guest too weakly, by 57% of the measured size.", "clean_interface": {"method": "r²SCAN", "surface_cells_of_wire_and_partner": [4, 1], "angle_between_their_shortest_lattice_vectors_deg": 0.0, "wire_strain_percent": 0, "partner_principal_strains_percent": [-1.2, -1.2], "wire_thickness_A": 15.3, "partner_thickness_A": 11.9, "wire_atoms_in_a_full_layer": 12, "wire_atoms_added_at_the_interface": 0, "wires_outer_layers": [{"atoms": 12, "spacing_from_the_partners_first_layer_A": 2.38}], "pairs_across_the_interface": {"Co-N": {"shortest_A": 2.93}, "Co-Si": {"shortest_A": 2.3, "within_2.84_A": {"pairs_per_nm2": 6.1, "mean_A": 2.3}}, "Si-N": {"shortest_A": 1.77, "within_2.18_A": {"pairs_per_nm2": 8.2, "mean_A": 1.8}}, "Si-Si": {"shortest_A": 2.6, "within_2.66_A": {"pairs_per_nm2": 6.1, "mean_A": 2.6}}}, "a_layer_of_the_wire": "It has 3 planes, over which its values are means. The outermost plane is 1.64 Å from the partner's first layer.", "work_of_separation_J_m2": 3.08, "work_of_parting_one_layer_within_the_wire_J_m2": 3.13, "found_by": "learned potentials' searches over translations and the number of the wire's formula units, with the lowest forms relaxed in r²SCAN. The orientation and termination were chosen, and the interface was kept sharp."}, "doubts": ["Some of these results are doubtful; see the notes after them."], "in_the_perfect_crystal": [{"form": "in place of Si", "r²SCAN": {"site_without_the_guest": {"neighbours": "4 Co at a mean 2.30 Å and 6 Si at a mean 2.66 Å", "Voronoi_volume_A3": 13.5}, "guest_to_neighbours_A": {"Co": [2.3, 2.31, 2.31, 2.31], "Si": [2.68, 2.68, 2.68, 2.68, 2.68, 2.68]}, "guest_Voronoi_volume_A3": 13.7, "largest_move_of_the_host_A": 0.03, "guest_Bader_charge_e": -0.09}}], "at_the_interface": [{"form": "in place of Si, 2.2 Å from the plane (the roomiest site)", "such_places_per_nm2": 2.04, "r²SCAN": {"site_without_the_guest": {"neighbours": "4 Co at a mean 2.31 Å and 6 Si at a mean 2.66 Å", "Voronoi_volume_A3": 13.6}, "guest_to_neighbours_A": {"Co": [2.32, 2.32, 2.32, 2.33], "Si": [2.67, 2.67, 2.68, 2.69, 2.69, 2.69]}, "guest_Voronoi_volume_A3": 13.8, "largest_move_of_the_host_A": 0.04, "guest_Bader_charge_e": -0.11, "segregation_energy_eV": -0.44}}, {"form": "in place of Si, 2.3 Å from the plane", "such_places_per_nm2": 6.13, "r²SCAN": {"site_without_the_guest": {"neighbours": "4 Co at a mean 2.31 Å and 6 Si at a mean 2.65 Å", "Voronoi_volume_A3": 13.2}, "guest_to_neighbours_A": {"Co": [2.26, 2.28, 2.33, 2.46], "Si": [2.47, 2.55, 2.63, 2.68, 2.74, 2.83]}, "guest_Voronoi_volume_A3": 13.4, "largest_move_of_the_host_A": 0.07, "guest_Bader_charge_e": -0.17, "segregation_energy_eV": -0.01}}, {"form": "off its site, 3.0 Å from the plane, with one Si site (the tightest) left empty 1.9 Å away", "such_places_per_nm2": 2.04, "r²SCAN": {"site_without_the_guest": {"neighbours": "1 N at a mean 1.86 Å, 3 Co at a mean 2.24 Å and 6 Si at a mean 2.55 Å", "Voronoi_volume_A3": 11.5}, "guest_off_that_site_A": 1.95, "guest_to_neighbours_A": {"Si": [2.38, 2.38, 2.38, 2.43, 2.43, 2.43, 2.43], "Co": [2.64, 2.64, 2.64, 2.71, 2.72, 2.72]}, "guest_Voronoi_volume_A3": 11.4, "largest_move_of_the_host_A": 0.15, "guest_Bader_charge_e": -0.83, "segregation_energy_eV": 0.12}}, {"form": "in place of Si, 0.7 Å from the plane", "such_places_per_nm2": 6.13, "r²SCAN": {"site_without_the_guest": {"neighbours": "1 N at a mean 1.77 Å and 3 Co at a mean 2.32 Å", "Voronoi_volume_A3": 13.2}, "guest_to_neighbours_A": {"N": [2.02], "Co": [2.25, 2.33, 2.5], "Si": [2.51, 2.65, 2.66, 2.75, 3.06]}, "guest_Voronoi_volume_A3": 13.7, "largest_move_of_the_host_A": 0.34, "guest_Bader_charge_e": 0.11, "segregation_energy_eV": 0.68}}], "lowest_form": {"segregation_energy_eV": {"r²SCAN": -0.44, "PBEsol": -0.41, "RPBE": -0.37}, "agreement": "The methods agree on the sign. In r²SCAN, PBEsol and RPBE the interface binds the guest. They span 0.07 eV, or 16% of the largest."}, "cohesion": {"method": "The cell is parted between its two materials by 13 Å of vacuum, with a dipole correction, and relaxed. The change in the work of separation is the guest's energy on the faces less that in its lowest form at the interface (Rice and Wang's measure), so a positive one strengthens it and a negative one embrittles it. This is ideal brittle parting, with no plasticity, and it matters only as far as the guest gathers there. r²SCAN relaxed 4 of the potential's forms on the faces. The two materials stay joined at the cell's second interface.", "lab_check": "This sort missed its lab check, of the sign of a guest's effect on adhesion. With the guest in the lowest form that counted on either face, r²SCAN (in some cases r²SCAN+rVV10) had the right sign in 12 of 13 cases where it lowers a measured adhesion, and in 6 of 11 where it raises one (3 of 11 before we found values on oxides' faces unsound, and stopped counting them). With the guest kept on the wire's face those were 9 of 13 and 9 of 11. Most of the measurements are loose, and a bare face can be far more reactive than a real one.", "doubts": ["Some of these results are doubtful; see the notes after them."], "with_the_guest_on_the_face_of_the_wire": {"form": "2.2 Å beneath the outermost plane of the face of CoSi2, with one Si site left empty 2.2 Å away", "r²SCAN": {"site_without_the_guest": {"neighbours": "3 Co at a mean 2.27 Å and 3 Si at a mean 2.61 Å"}, "guest_off_that_site_A": 2.16, "guest_to_neighbours_A": {"Si": [2.43, 2.43, 2.43, 2.43, 2.43, 2.43, 2.44], "Co": [2.62, 2.62, 2.62, 2.67, 2.67, 2.67]}, "guest_Voronoi_volume_A3": 11.5, "largest_move_of_the_host_A": 0.31, "guest_Bader_charge_e": -0.74, "change_in_work_function_eV": -0.41, "segregation_energy_eV": -0.71}, "change_in_work_of_separation_eV_per_guest": {"r²SCAN": -0.27, "PBEsol": -0.39, "RPBE": -0.41}, "at_this_coverage": {"r²SCAN": {"J_m2": -0.09, "percent_of_the_clean_work": -2.9}}, "agreement": "The methods agree on the sign. In r²SCAN, PBEsol and RPBE it lowers the work of this parting, which may not be the easiest. They span 0.14 eV, or 34% of the largest."}, "with_the_guest_on_the_face_of_the_other_material": "No form there counted, so there's no value, though that parting may be the easier one.", "notes_on_the_results": {"doubts": ["So its faces are metastable, and the value of a guest that disturbs them is unsure by up to about 0.8 eV."]}}, "structure": {"about": "The lowest form at the interface, relaxed in r²SCAN, in Å, from the guest outwards. The interface is normal to z.", "cell": [[7.517, 0.0, 0.0], [-3.759, 6.51, 0.0], [3.759, -2.17, 27.273]], "atoms": "Ru 0.00 0.00 0.00; Co 0.24 2.17 0.76; Co -2.00 -0.88 0.76; Co 1.76 -1.30 0.76; Co 0.00 0.00 -2.33; Si 2.00 0.95 1.50; Si -1.82 1.26 1.50; Si -0.18 -2.21 1.50; Si 1.86 -1.12 -1.59; Si 0.04 2.17 -1.59; Si -1.90 -1.05 -1.59; Si 3.62 0.00 -0.09; Si -1.81 3.13 -0.09; Si -1.81 -3.13 -0.09; Si 0.02 -2.17 -3.17; Si 1.86 1.10 -3.18; Si -1.89 1.06 -3.18; N -1.42 1.87 3.12; N 2.33 0.29 3.13; N -0.91 -2.17 3.13; Si 0.16 2.54 3.02; Si 2.12 -1.40 3.02; Si -2.27 -1.13 3.02; Co -3.76 2.17 0.54; Co -1.85 3.22 -2.37; Co -3.80 -0.01 -2.37; Si 3.76 -2.17 1.17; Si 0.00 0.00 -4.65; Si -3.76 2.17 -1.70; N -2.37 -0.25 4.53; N 0.97 2.18 4.53; N 1.40 -1.93 4.53; Si -2.21 1.46 4.57; Si 2.37 1.19 4.57; Si -0.16 -2.65 4.57; N 3.76 -2.17 3.03; Si 3.76 -2.17 -3.16; Co 1.87 1.08 -5.46; Co 0.00 -2.17 -5.46; Co -1.88 1.08 -5.46; Si -1.89 3.25 -4.69; Si -3.76 0.01 -4.69; N -3.76 2.17 4.56; N -1.38 1.93 6.01; N -0.98 -2.15 6.01; N 2.36 0.23 6.01; Si 2.19 -1.48 5.99; Si -2.38 -1.16 5.99; Si 0.19 2.64 5.99; Si 1.88 -1.09 -6.22; Si 0.00 2.17 -6.22; Si -1.89 -1.08 -6.22; Co -5.62 3.29 -2.37; Co 3.76 -2.17 -5.44; N 3.76 -2.17 5.98; Si -3.76 2.17 -6.23; N -2.36 -0.22 7.45; N 1.37 -1.93 7.45; N 0.99 2.16 7.45; Si -0.20 -2.64 7.48; Si 2.38 1.15 7.47; Si -2.18 1.49 7.47; Si -5.63 3.25 -4.69; Si -0.03 -2.17 -7.74; Si -1.86 1.11 -7.74; Si 1.90 1.06 -7.74; N -3.76 2.17 7.48; Co 1.86 -1.13 -8.53; Co -1.91 -1.05 -8.53; Co 0.05 2.18 -8.53; Si 3.76 -2.17 -7.75; Si 0.00 0.00 -9.20; N -0.99 -2.15 8.94; N -1.37 1.94 8.93; N 2.36 0.22 8.94; Si 2.18 -1.49 8.91; Co -3.76 2.17 -8.54; N 3.76 -2.17 8.91; Si -1.87 3.20 -9.29; Si -3.81 0.02 -9.29; Si 5.13 -1.14 8.91; Si 3.96 -3.87 8.91; N -2.36 -0.23 10.38; N 1.37 -1.92 10.38; N 0.98 2.16 10.38; Si -0.19 -2.64 10.40; Si 2.38 1.16 10.40; Si -2.19 1.48 10.40; Si 1.80 -1.23 -10.78; Si -1.97 -0.94 -10.78; Si 0.17 2.18 -10.78; N -3.76 2.17 10.41; Si -5.60 3.29 -9.29; Co 0.00 0.00 -11.46; Si -3.76 2.17 -10.88; N -0.97 -2.17 11.86; N 2.37 0.25 11.86; N -1.40 1.93 11.86; Si 2.21 -1.46 11.82; Co -1.76 3.02 -11.63; Co -4.03 0.02 -11.63; Si 0.20 -2.17 -12.39; Si -1.98 0.92 -12.39; Si 1.78 1.26 -12.39; N 3.76 -2.17 11.82; Si 3.76 -2.17 -12.03; Si 5.15 -1.19 11.82; Si 3.92 -3.86 11.82; Co -5.49 3.48 -11.63; N 1.42 -1.88 13.26; N -2.34 -0.29 13.26; N 0.92 2.18 13.26; Si -0.16 -2.53 13.38; Si 2.27 1.13 13.38; Si -2.11 1.41 13.38; N -3.76 2.17 13.37"}, "notes_on_the_results": {"doubts": ["This cell is only 7.5 Å wide, so its energies depend on the coverage. "]}, "run_times": ["relaxations with the learned potential PET-MAD, which propose the guest's sites, 3 runs (96 to 116 atoms): 38 to 217 s each on 16 vCPUs (AMD EPYC, Intel Xeon).", "r²SCAN relaxation, 17 runs (96 to 116 atoms): 70 to 544 s each on 8 vCPUs (AMD EPYC, AMD EPYC 9755, Intel Xeon).", "r²SCAN single point, with a search for lower electronic states, in the DFT code, 7 runs (96 to 116 atoms): 477 to 1,275 s each on 8 vCPUs (AMD EPYC, Intel Xeon).", "PBEsol stresses of the perfect crystal, for its lattice, in the DFT code (3 atoms): 6 s on 16 vCPUs (AMD EPYC).", "PBEsol single point, with a search for lower electronic states, in the DFT code, 4 runs (96 to 116 atoms): 230 to 503 s each on 8 vCPUs (AMD EPYC, AMD EPYC 9755, Intel Xeon).", "RPBE stresses of the perfect crystal, for its lattice, in the DFT code (3 atoms): 6 s on 16 vCPUs (AMD EPYC).", "RPBE single point, with a search for lower electronic states, in the DFT code, 4 runs (96 to 116 atoms): 225 to 494 s each on 8 vCPUs (AMD EPYC, Intel Xeon).", "r²SCAN single point, with a search for lower electronic states, in the DFT code (116 atoms): 40 s on one H200.", "r²SCAN single point, with a search for lower electronic states, in the DFT code, 2 runs (116 atoms): 539 to 1,135 s each on 16 vCPUs (Intel Xeon).", "PBEsol single point, with a search for lower electronic states, in the DFT code, 2 runs (116 atoms): 27 s each on one H100.", "PBEsol single point, with a search for lower electronic states, in the DFT code (116 atoms): 23 s on one H200.", "RPBE single point, with a search for lower electronic states, in the DFT code, 2 runs (116 atoms): 31 to 34 s each on one H100.", "RPBE single point, with a search for lower electronic states, in the DFT code (116 atoms): 22 s on one H200."]}